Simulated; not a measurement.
{"formula": "Zn2SiO4", "space_group": "R-3", "property": "vacancy", "of": {"defect": "Si vacancy", "charge": 0}, "method": {"name": "r²SCAN supercell, relaxed in a fixed cell", "program": "dft", "known_error": "In 25 pure metals the vacancy's energy was 0.3 eV from the measured one on average and up to 1.1 eV off, and five vacancies other than O's in compounds with a gap were 0.2 to 1.1 eV too low; no alloy or metallic compound was checked, and of magnetic compounds only two oxides, whose O vacancies were 0.3 and 0.9 eV too high."}, "notes": ["Those differ slightly, which adds to the error of any difference between the runs, and can by itself fail a check.", "It is in a supercell of 84 atoms that repeats every 10.2 Å.", "In the compound the chemical potential of Si is at most its element's, and wherever it is lower, the vacancy costs less by as much.", "Only the neutral defect was calculated, though in a crystal with a gap a charged one may cost less.", "The remaining notes are on the crystal's structure and ground state.", "The gap in r²SCAN is typically 20 to 30% too narrow, by our tests."], "caution": "Some of these results are doubtful; see the notes after them.", "values": {"formation_energy_with_its_atom_put_in_its_element_eV": 13.68, "element_as": "Si (space group Fd-3m)", "change_of_net_moment_muB": 0.0}, "structure": {"cell": {"a": 13.942, "c": 9.289}, "sites": [["Zn", "18f", 0.0171, 0.2094, 0.0844], ["Zn", "18f", 0.0222, 0.2145, 0.4183], ["Si", "18f", 0.0155, 0.2114, 0.7504], ["O", "18f", 0.0036, 0.3219, 0.7488], ["O", "18f", 0.077, 0.2057, 0.8965], ["O", "18f", 0.082, 0.2079, 0.6068], ["O", "18f", 0.105, 0.2156, 0.25]], "relaxed_in": "r²SCAN", "starting_structure": "a measured one from the Crystallography Open Database"}, "ground_state": {"method": "r²SCAN", "program": "dft", "energy_above_hull_meV_per_atom": 0, "magnetic_order": "none"}, "notes_on_the_results": {"notes": ["With no atom moved, it would take 17.94 eV in a run without spin, and perhaps far less with spin.", "Relaxing moves the nearest atoms: 4 O by between 0.75 Å inwards and 0.31 Å outwards. That counts only the distance from the site, and the whole move is up to 1.66 Å. The distances that shorten by 0.4 Å or more, to under 3.6 Å, are 1 O–Zn from 3.11 to 1.90 Å, 2 O–O from 2.69 to 1.44 Å, 1 O–Zn from 3.38 to 2.39 Å, 2 Zn–Zn from 4.07 to 3.14 Å, 1 Zn–Zn from 4.09 to 3.48 Å, 1 O–Zn from 3.38 to 2.73 Å and 10 more, which may include new bonds. Further out, 2 Zn move by 0.7 to 1.1 Å.", "The crystal's gap in r²SCAN is 3.49 eV, and the vacancy leaves 2.0 electrons in it, about 0.4 eV above the valence band, and 2.0 electrons in it, about 0.8 eV above the valence band, and 2.0 electrons in it, about 1.2 eV above the valence band. Further filled levels lie up to about 0.3 eV above the valence band.", "A learned potential (PET-OMat) gave DFT its first guess. It also pushed the atoms around this vacancy to look for other minima, and found seven low ones, of which DFT took the six lowest. One of those led DFT to the form that counts. Such a search can miss a still lower one. Six further starting structures for DFT had a new bond or two between the vacancy's anions. Those gave no clearly lower form. Also relaxed: the same site from another pushed guess, 0.07 eV higher (its largest move is O's 1.85 Å, its shortest new contact is O–O at 1.46 Å and its highest filled level lies about 1.1 eV above the valence band); the same site from a starting structure with bonded anions, 0.36 eV higher (its largest move is O's 1.72 Å, its shortest new contact is O–O at 1.44 Å and its highest filled level lies about 1.5 eV above the valence band); the same site from another pushed guess, 0.40 eV higher (its largest move is O's 1.50 Å, its shortest new contact is O–O at 1.44 Å and its highest filled level lies about 1.0 eV above the valence band); the same site from another pushed guess, 0.59 eV higher; the same site from another pushed guess, 0.63 eV higher; the same site from a starting structure with bonded anions, 1.31 eV higher; the same site from a starting structure with bonded anions, 1.84 eV higher."]}, "run_times": {"this_property": ["The learned potential PET-OMat, relaxations of a supercell with a vacancy (83 atoms, 1 defect position): 1.8 min on 16 vCPUs (AMD EPYC).", "r²SCAN relaxation in a fixed cell, 16 runs (9 k-points): from 53 s (84 atoms, 5 steps) to 3.1 min (83 atoms, spin-polarised, 11 steps) on 16 vCPUs (AMD EPYC), summing to 31 min.", "r²SCAN single point, 28 runs: from 14 s (42 atoms, 54 k-points) to 70 s (83 atoms, 9 k-points, spin-polarised) on 16 vCPUs (AMD EPYC), summing to 25 min.", "r²SCAN single point (42 atoms, 18 k-points): 20 s on 4 vCPUs (AMD EPYC).", "r²SCAN single point, 2 runs (83 atoms, 9 k-points, spin-polarised): 2.8 to 3.0 min each on 16 vCPUs (AMD EPYC).", "Together these used 17 vCPU-hours.", "Its runs, timed or not, include those on the perfect crystal, but not any shared ones behind its element's energy."]}}